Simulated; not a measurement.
{"formula": "HgIn2Se4", "space_group": "I-4", "property": "formation and cohesive energy", "units": {"formation energy": "eV per atom", "cohesive energy": "eV per atom"}, "notes": ["The measured volume is a single paper's, mostly at room temperature, and other papers' can differ from it by 1 or 2%.", "These energies are for 0 K, without zero-point motion, and without spin–orbit coupling unless their method names it.", "The starting structure is a measured one from the Crystallography Open Database, with 7 atoms in the primitive cell.", "A method without structure_from relaxed the crystal itself. Its time sums all of its runs on this crystal, with any search of magnetic orders. A method with structure_from starts from that ground state, whose runs its time leaves out, and so does one with relaxed_again_from, which then relaxes the crystal by its own method. Runs on elements and free atoms, which many crystals share, are mostly left out too. Machines differ, so like runs' times can differ severalfold. K-points are counted before symmetry."], "calculated": {"the local density approximation": [{"method": "LDA", "program": "our DFT code", "notes": ["Its PAW files were made for PBE, and in tests two programs' LDA formation energies typically differed by 0.01 eV per atom, and by 0.02 in oxides."], "values": {"formation energy": -0.425}, "volume_above_measured_percent": -3.5, "vCPU_hours": 0.088, "longest_run": "Our DFT code, LDA single point with band energies (7 atoms, 128 k-points, bands at 97 k-points): 25 s on 4 vCPUs (Intel Xeon)"}], "GGAs": [{"method": "AM05", "program": "VASP 6.6.1", "values": {"formation energy": -0.458}, "volume_above_measured_percent": 4.0}, {"method": "BLYP", "program": "our DFT code", "values": {"formation energy": -0.438}, "volume_above_measured_percent": 18.6, "vCPU_hours": 0.1, "longest_run": "Our DFT code, BLYP single point with band energies (7 atoms, 5×5×5 k-mesh, bands at 3 k-points): 21 s on 4 vCPUs (Intel Xeon)"}, {"method": "PBE", "program": "VASP 6.6.1", "values": {"formation energy": -0.464}, "volume_above_measured_percent": 8.9, "notes_on_the_results": {"notes": ["Its formation energy is from simple cubic Hg (space group Pm-3m, not its usual form), tetragonal In (space group I4/mmm) and trigonal Se (space group P3_121)."]}}, {"method": "PBE", "program": "our DFT code", "values": {"formation energy": -0.465}, "volume_above_measured_percent": 8.9, "vCPU_hours": 0.094, "longest_run": "Our DFT code, PBE single point with band energies (7 atoms, 5×5×5 k-mesh, bands at 97 k-points): 20 s on 4 vCPUs (Intel Xeon)"}, {"method": "PBEsol", "program": "our DFT code", "values": {"formation energy": -0.439}, "volume_above_measured_percent": 0.6, "vCPU_hours": 0.093, "longest_run": "Our DFT code, PBEsol single point with band energies (7 atoms, 128 k-points, bands at 97 k-points): 25 s on 4 vCPUs (Intel Xeon)"}, {"method": "PBEsol", "program": "VASP 6.6.1", "values": {"formation energy": -0.436}, "volume_above_measured_percent": 0.6}, {"method": "revPBE", "program": "our DFT code", "values": {"formation energy": -0.419}, "volume_above_measured_percent": 14.3, "vCPU_hours": 0.091, "longest_run": "Our DFT code, revPBE single point with band energies (7 atoms, 5×5×5 k-mesh, bands at 97 k-points): 21 s on 4 vCPUs (Intel Xeon)"}, {"method": "RPBE", "program": "our DFT code", "values": {"formation energy": -0.406}, "volume_above_measured_percent": 16.2, "vCPU_hours": 0.094, "longest_run": "Our DFT code, RPBE single point with band energies (7 atoms, 5×5×5 k-mesh, bands at 87 k-points): 20 s on 4 vCPUs (Intel Xeon)", "notes_on_the_results": {"notes": ["Its formation energy is from fcc Hg (space group Fm-3m, not its usual form), tetragonal In (space group I4/mmm) and trigonal Se (space group P3_121)."]}}], "GGAs with dispersion forces": [{"method": "BEEF-vdW", "program": "VASP 6.6.1", "values": {"formation energy": -0.424}, "volume_above_measured_percent": 11.5, "notes_on_the_results": {"notes": ["Its formation energy is from fcc Hg (space group Fm-3m, not its usual form; BEEF-vdW hardly binds mercury, so this is a much expanded insulator, and not the metal), tetragonal In (space group I4/mmm) and trigonal Se (space group P3_121)."]}}, {"method": "optB86b-vdW", "program": "VASP 6.6.1", "values": {"formation energy": -0.422}, "volume_above_measured_percent": 3.0}, {"method": "optB88-vdW", "program": "VASP 6.6.1", "values": {"formation energy": -0.433}, "volume_above_measured_percent": 5.3}, {"method": "PBE+D3", "program": "our DFT code", "values": {"formation energy": -0.433}, "volume_above_measured_percent": 1.6, "vCPU_hours": 0.086, "longest_run": "Our DFT code, PBE+D3 single point with band energies (7 atoms, 128 k-points, bands at 97 k-points): 20 s on 4 vCPUs (Intel Xeon)", "notes_on_the_results": {"notes": ["Its formation energy is from bcc Hg (space group Im-3m; PBE+D3 puts this form 10 meV per atom lower than α-Hg), fcc In (space group Fm-3m, not its usual form) and trigonal Se (space group P3_121)."]}}, {"method": "rev-vdW-DF2", "program": "VASP 6.6.1", "values": {"formation energy": -0.423}, "volume_above_measured_percent": 3.5}, {"method": "revPBE+D3", "program": "our DFT code", "values": {"formation energy": -0.415}, "volume_above_measured_percent": -0.5, "vCPU_hours": 0.1, "longest_run": "Our DFT code, revPBE+D3 single point with band energies (7 atoms, 128 k-points, bands at 97 k-points): 25 s on 4 vCPUs (Intel Xeon)", "notes_on_the_results": {"notes": ["Its formation energy is from bcc Hg (space group Im-3m; revPBE+D3 puts this form 12 meV per atom lower than α-Hg), fcc In (space group Fm-3m, not its usual form) and trigonal Se (space group P3_121)."]}}, {"method": "rVV10", "program": "VASP 6.6.1", "values": {"formation energy": -0.409}, "volume_above_measured_percent": 7.0, "notes_on_the_results": {"notes": ["Its formation energy is from bcc Hg (space group Im-3m; rVV10 puts this form 18 meV per atom lower than α-Hg), fcc In (space group Fm-3m, not its usual form) and trigonal Se (space group P3_121)."]}}, {"method": "vdW-DF-cx", "program": "VASP 6.6.1", "values": {"formation energy": -0.41}, "volume_above_measured_percent": 1.0}, {"method": "vdW-DF2", "program": "VASP 6.6.1", "values": {"formation energy": -0.397}, "volume_above_measured_percent": 17.1, "notes_on_the_results": {"notes": ["Its formation energy is from fcc Hg (space group Fm-3m, not its usual form), tetragonal In (space group I4/mmm) and trigonal Se (space group P3_121)."]}}, {"method": "vdW-DF3-opt2", "program": "VASP 6.6.1", "values": {"formation energy": -0.417}, "volume_above_measured_percent": 2.6}], "meta-GGAs": [{"method": "LAK", "program": "VASP 6.6.1", "values": {"formation energy": -0.577}, "volume_above_measured_percent": 11.0, "notes_on_the_results": {"notes": ["Its formation energy is from fcc Hg (space group Fm-3m, not its usual form), tetragonal In (space group I4/mmm) and trigonal Se (space group P3_121)."]}}, {"method": "MS2", "program": "VASP 6.6.1", "values": {"formation energy": -0.464}, "volume_above_measured_percent": 4.0}, {"method": "revTPSS", "program": "VASP 6.6.1", "notes": ["In our tests this functional took one or more elements, which it isn't run on, to energies that seem too low by over 0.1 eV per atom. A compound could do the same."], "values": {"formation energy": -0.445}, "volume_above_measured_percent": 4.2}, {"method": "r²SCAN", "program": "our DFT code", "values": {"formation energy": -0.596, "cohesive energy": 2.79}, "volume_above_measured_percent": 5.0, "vCPU_hours": 0.09, "longest_run": "Our DFT code, r²SCAN single point with band energies (7 atoms, 4×4×4 k-mesh, bands at 62 k-points): 23 s on 4 vCPUs (Intel Xeon)"}, {"method": "r²SCAN", "program": "VASP 6.6.1", "values": {"formation energy": -0.595, "cohesive energy": 2.79}, "volume_above_measured_percent": 5.1}, {"method": "r²SCAN", "program": "ABINIT 10.8.3", "values": {"formation energy": -0.593}, "volume_above_measured_percent": 5.1}, {"method": "r²SCAN+D3", "program": "our DFT code", "values": {"formation energy": -0.587}, "volume_above_measured_percent": 2.4, "vCPU_hours": 0.082, "longest_run": "Our DFT code, r²SCAN+D3 single point (7 atoms, 4×4×4 k-mesh, spin-polarised): 19 s on 4 vCPUs (Intel Xeon)", "notes_on_the_results": {"notes": ["Its formation energy is from solid Hg (space group R-3m), fcc In (space group Fm-3m, not its usual form) and trigonal Se (space group P3_121)."]}}, {"method": "r²SCAN+D4", "program": "our DFT code", "values": {"formation energy": -0.589}, "volume_above_measured_percent": 3.1, "vCPU_hours": 0.084, "longest_run": "Our DFT code, r²SCAN+D4 single point (7 atoms, 4×4×4 k-mesh, spin-polarised): 20 s on 4 vCPUs (Intel Xeon)", "notes_on_the_results": {"notes": ["Its formation energy is from solid Hg (space group R-3m), fcc In (space group Fm-3m, not its usual form) and trigonal Se (space group P3_121)."]}}, {"method": "r²SCAN+rVV10", "program": "our DFT code", "values": {"formation energy": -0.576, "cohesive energy": 2.98}, "volume_above_measured_percent": 2.0, "vCPU_hours": 0.17, "longest_run": "Our DFT code, r²SCAN+rVV10 single point (7 atoms, 200 k-points): 29 s on 4 vCPUs (Intel Xeon)"}, {"method": "SCAN", "program": "VASP 6.6.1", "values": {"formation energy": -0.532}, "volume_above_measured_percent": 3.6}, {"method": "r²SCAN+rVV10, corrected for spin–orbit coupling", "program": "our DFT code", "structure_from": "r²SCAN+rVV10", "spin_orbit_shift_from": {"formation energy": "r²SCAN+rVV10+SOC in our DFT code"}, "values": {"formation energy": -0.58}, "vCPU_hours": 0.21, "longest_run": "Our DFT code, r²SCAN+rVV10+SOC single point with band energies (7 atoms, 75 k-points, bands at 9 k-points): 38 s on 16 vCPUs (Intel Xeon)"}, {"method": "r²SCAN, corrected for spin–orbit coupling", "program": "our DFT code", "structure_from": "r²SCAN", "spin_orbit_shift_from": {"formation energy": "r²SCAN+SOC in our DFT code"}, "values": {"formation energy": -0.601}, "vCPU_hours": 0.068, "longest_run": "Our DFT code, r²SCAN+SOC single point with band energies (7 atoms, 32 k-points, bands at 8 k-points): 17 s on 4 vCPUs (Intel Xeon)"}], "hybrid functionals": [{"method": "B3LYP", "program": "our DFT code", "values": {"formation energy": -0.562}, "volume_above_measured_percent": 13.3, "vCPU_hours": 0.37, "longest_run": "Our DFT code, r²SCAN single point with band energies (7 atoms, 5×5×5 k-mesh, bands at 97 k-points): 59 s on 4 vCPUs (Intel Xeon)"}, {"method": "HSE06", "program": "our DFT code", "values": {"formation energy": -0.583}, "volume_above_measured_percent": 5.6, "vCPU_hours": 0.43, "longest_run": "Our DFT code, r²SCAN single point with band energies (7 atoms, 4×4×4 k-mesh, bands at 62 k-points): 37 s on 4 vCPUs (Intel Xeon)"}, {"method": "HSE06", "program": "VASP 6.6.1", "values": {"formation energy": -0.591}, "volume_above_measured_percent": 6.0}, {"method": "HSE06+D3", "program": "our DFT code", "values": {"formation energy": -0.559}, "volume_above_measured_percent": -1.9, "vCPU_hours": 1.1, "longest_run": "Our DFT code, HSE06+D3 relaxation (7 atoms, 4×4×4 k-mesh, 5 steps): 2.8 min on 16 vCPUs (Intel Xeon)", "notes_on_the_results": {"notes": ["Its formation energy is from solid Hg (space group R-3m), fcc In (space group Fm-3m, not its usual form) and trigonal Se (space group P3_121)."]}}, {"method": "HSEsol", "program": "our DFT code", "values": {"formation energy": -0.578}, "volume_above_measured_percent": 0.7, "vCPU_hours": 0.94, "longest_run": "Our DFT code, HSEsol relaxation (7 atoms, 32 k-points, 5 steps): 2.4 min on 16 vCPUs (Intel Xeon)"}, {"method": "PBE0", "program": "our DFT code", "values": {"formation energy": -0.598}, "volume_above_measured_percent": 5.2, "vCPU_hours": 0.47, "longest_run": "Our DFT code, PBE0 single point with band energies (7 atoms, 75 k-points, bands at 1 k-point): 50 s on 16 vCPUs (Intel Xeon)"}, {"method": "r²SCAN0", "program": "our DFT code", "values": {"formation energy": -0.685}, "volume_above_measured_percent": 3.8, "vCPU_hours": 0.81, "longest_run": "Our DFT code, r²SCAN0 single point with band energies (7 atoms, 75 k-points, bands at 1 k-point): 1.9 min on 16 vCPUs (Intel Xeon)"}, {"method": "r²SCANh", "program": "our DFT code", "values": {"formation energy": -0.632}, "volume_above_measured_percent": 4.5, "vCPU_hours": 0.56, "longest_run": "Our DFT code, r²SCANh single point with band energies (7 atoms, 75 k-points, bands at 1 k-point): 64 s on 16 vCPUs (AMD EPYC)"}, {"method": "HSE06, corrected for spin–orbit coupling", "program": "our DFT code", "structure_from": "HSE06", "spin_orbit_shift_from": {"formation energy": "r²SCAN+SOC in our DFT code"}, "values": {"formation energy": -0.588}, "vCPU_hours": 0.37, "longest_run": "Our DFT code, HSE06+SOC single point (7 atoms, 16 k-points): 63 s on 16 vCPUs (Intel Xeon)"}]}, "without_a_value": [{"methods": ["r²SCAN-L in VASP"], "why": "Our set-up doesn't run it."}, {"methods": ["OFR2 in VASP"], "why": "Our set-up doesn't run it."}]}